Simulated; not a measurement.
{"material": "amorphous Y₂O₃ on monolayer MoS₂", "family": "amorphous insulators on monolayer channels", "design": {"channel": "MoS2", "host": "Y", "guest": null, "share": 0.3, "nitrogen": 0}, "what": "one periodic stack of partly crystallised Y₂O₃ and monolayer MoS₂, with two interfaces", "formula": "Mo12Y44H8O70S24", "method": "A stack is periodic, with one perfect trigonal prismatic sheet of 12 formula units between the two faces of a film of the insulator. The film was melted and quenched alone by the learned potential PET-MAD, with every mass set to 25 u, and four hydrogens on each face, which extra anions balance (two H₂O in an oxide). Restraints kept it within 21 Å, the anions apart, and each hydrogen on an anion near its face. That potential, with D3's dispersion, laid the sheet on the film and set the stack's height. Then r²SCAN+rVV10 relaxed its atoms for up to about eight steps at Γ, and r²SCAN at one other k-point lined up the sheet and the film's middle by the potentials at their atoms. The insulator's edges are medians over 6 cells of the glass alone, which PET-MAD quenched and r²SCAN relaxed. They are from PBE0 with 1/ε∞ of exact exchange, in one snapshot of PET-MAD's zero-point and 300 K vibrations. The sheet is cut from the 2H crystal, as r²SCAN+rVV10 relaxes that. Its edges are the free sheet's in HSE06, each moved as spin–orbit coupling moves r²SCAN's. The code is our DFT code, but for the crystal, the spin–orbit shifts and the glass's ε∞, which are VASP's.", "check_against_measurements": {"summary": "This method failed its check, against 20 barriers for holes by photoemission on MoS₂ and WS₂ of one or more layers. A change of insulator was 1.31 eV off (root mean square), where 0.5 was allowed and predicting no change gives 1.28. The values were 1.0 eV off, and the worst, one each of TiO₂ and ZnO, 2.5 eV. Three changes of channel on silica were 0.95 eV off, against 0.57. Six conduction edges by internal photoemission were from 0.4 eV too low to 1.4 eV too high. These figures are from before hydrogen was tethered to the anions in the melt. The channel's gap, which the barrier for electrons subtracts, is unchecked, as are the density, the permittivity and the bonds.", "properties": {}}, "caveats": ["The barriers rest on the dipoles of the film's faces, which the potential and the assumed amount of hydrogen set, and the standard errors leave that out. The potential feels no long-range field, and nothing keeps a film unpolarised. So a stack's barriers are for the film's middle, between faces whose own can differ by 2 eV. An insulator that is grown on a sheet may meet it quite differently, and its screening of the sheet's gap isn't included.", "A stack has a gap if r²SCAN gives it over 0.3 eV at its one k-point. The others are averaged in, and the mean is unsound if they are the majority.", "By our own rule, a cell is partly crystallised if its cations' strongest Bragg peak is over half a perfect crystal's. Glassy ones have 0.15 to 0.4 of it, and some lie between.", "The hybrid's gaps of these glasses can miss those of real films by about 2 eV either way. Silica's is 9.9 eV against a measured 8.9 (Afanas'ev and Stesmans, 2000).", "The quick quench leaves defects in some films, such as molecules of water, or silicon with under four anions."], "caution": "Some of these results are doubtful; see the notes after them.", "this_stack": {"electron_barrier_ev": 3.457, "hole_barrier_ev": -0.081, "r2scan_gap_at_one_k_point_ev": 0.867}, "mean_of_all_stacks": {"electron_barrier_ev": 3.442, "hole_barrier_ev": -0.067, "percent_with_a_gap": 93.75}, "partly_crystallised": true, "strongest_bragg_peak_of_the_cations": 0.683, "closest_pair_across_without_hydrogen": {"atoms": "S–O", "angstrom": 2.66}, "hydrogens_on_no_anion": 0, "oxygens_with_two_or_more_hydrogens": 0, "quench_ps": 14.1, "structure_from_learned_potential": {"lattice_angstrom": [[11.0, 0.0, 0.0], [-5.5, 9.526, 0.0], [0.0, 0.0, 24.027]], "sites_fractional": [["Mo", 0.1505, 0.6374, 0.0581], ["S", 0.8164, 0.3062, 0.993], ["S", 0.8167, 0.303, 0.1223], ["Mo", 0.315, 0.9694, 0.0584], ["S", 0.9837, 0.6363, 0.9943], ["S", 0.9843, 0.6373, 0.124], ["Mo", 0.15, 0.1369, 0.0578], ["S", 0.8165, 0.8018, 0.993], ["S", 0.8147, 0.8035, 0.1213], ["Mo", 0.3156, 0.4687, 0.057], ["S", 0.9847, 0.1383, 0.9919], ["S", 0.9826, 0.1381, 0.1211], ["Mo", 0.4802, 0.8016, 0.0556], ["S", 0.1496, 0.4711, 0.9922], ["S", 0.1491, 0.4685, 0.122], ["Mo", 0.4798, 0.3013, 0.0593], ["S", 0.1492, 0.9694, 0.9934], ["S", 0.1494, 0.9712, 0.1231], ["Mo", 0.6472, 0.6374, 0.0582], ["S", 0.3159, 0.3012, 0.9933], ["S", 0.315, 0.304, 0.1233], ["Mo", 0.8162, 0.9702, 0.0562], ["S", 0.4819, 0.6347, 0.9915], ["S", 0.4797, 0.6371, 0.1214], ["Mo", 0.6487, 0.1368, 0.0572], ["S", 0.314, 0.8042, 0.9923], ["S", 0.3183, 0.8044, 0.122], ["Mo", 0.8181, 0.4708, 0.0593], ["S", 0.4794, 0.1355, 0.9941], ["S", 0.4831, 0.136, 0.1233], ["Mo", 0.9839, 0.8032, 0.0583], ["S", 0.6489, 0.4692, 0.9968], ["S", 0.6486, 0.4714, 0.1236], ["Mo", 0.9826, 0.304, 0.0568], ["S", 0.6489, 0.9704, 0.9915], ["S", 0.6461, 0.9654, 0.1193], ["O", 0.1149, 0.7306, 0.4746], ["O", 0.7181, 0.5076, 0.3711], ["Y", 0.4604, 0.8113, 0.6775], ["O", 0.3389, 0.3598, 0.6529], ["O", 0.7769, 0.0996, 0.2288], ["O", 0.279, 0.7983, 0.7334], ["Y", 0.5423, 0.3764, 0.5362], ["O", 0.9295, 0.9631, 0.8552], ["O", 0.7912, 0.239, 0.5755], ["Y", 0.5784, 0.7697, 0.5424], ["O", 0.3744, 0.6693, 0.3561], ["O", 0.8288, 0.2289, 0.8405], ["Y", 0.3988, 0.9, 0.8041], ["O", 0.9575, 0.8172, 0.7603], ["O", 0.2136, 0.0763, 0.679], ["Y", 0.4188, 0.2164, 0.834], ["O", 0.224, 0.3074, 0.2589], ["O", 0.9722, 0.0895, 0.3397], ["O", 0.8551, 0.3944, 0.7453], ["O", 0.4917, 0.4288, 0.4534], ["Y", 0.644, 0.549, 0.8831], ["Y", 0.1483, 0.2364, 0.7045], ["O", 0.1663, 0.3805, 0.4011], ["O", 0.5351, 0.9476, 0.2855], ["Y", 0.6034, 0.6304, 0.4027], ["O", 0.9597, 0.4477, 0.4237], ["Y", 0.8062, 0.5941, 0.7298], ["O", 0.9617, 0.5536, 0.5772], ["O", 0.8051, 0.7122, 0.4581], ["Y", 0.86, 0.3973, 0.6482], ["Y", 0.9225, 0.6298, 0.4114], ["O", 0.5283, 0.255, 0.3086], ["Y", 0.322, 0.2168, 0.3129], ["O", 0.596, 0.9218, 0.7571], ["Y", 0.8886, 0.9376, 0.4519], ["Y", 0.6652, 0.5127, 0.2827], ["O", 0.164, 0.5133, 0.5182], ["Y", 0.7188, 0.1572, 0.7509], ["Y", 0.9998, 0.1873, 0.2588], ["Y", 0.3236, 0.8273, 0.3178], ["Y", 0.9327, 0.2508, 0.3897], ["O", 0.3253, 0.169, 0.3995], ["O", 0.4389, 0.8724, 0.5184], ["O", 0.6352, 0.172, 0.67], ["Y", 0.2021, 0.7273, 0.5572], ["O", 0.7594, 0.4688, 0.4977], ["Y", 0.5294, 0.56, 0.6556], ["O", 0.4586, 0.4498, 0.3348], ["O", 0.6189, 0.7115, 0.8351], ["O", 0.09, 0.8547, 0.5859], ["Y", 0.9081, 0.3981, 0.5116], ["O", 0.271, 0.9793, 0.846], ["Y", 0.7797, 0.872, 0.77], ["O", 0.9202, 0.1041, 0.7528], ["O", 0.8746, 0.1378, 0.4756], ["O", 0.4177, 0.4034, 0.8703], ["O", 0.8277, 0.8834, 0.5409], ["Y", 0.9677, 0.8774, 0.3138], ["O", 0.6826, 0.4859, 0.8029], ["O", 0.2117, 0.9751, 0.2826], ["Y", 0.3505, 0.5296, 0.2866], ["O", 0.6299, 0.5969, 0.5704], ["O", 0.4046, 0.6445, 0.6048], ["O", 0.366, 0.6927, 0.8433], ["O", 0.4359, 0.1885, 0.5953], ["Y", 0.6662, 0.857, 0.2678], ["O", 0.6281, 0.3204, 0.8869], ["O", 0.2213, 0.6406, 0.2463], ["O", 0.8688, 0.6402, 0.8878], ["O", 0.3803, 0.6061, 0.7194], ["O", 0.0316, 0.8733, 0.3972], ["O", 0.0523, 0.6209, 0.8148], ["Y", 0.1243, 0.5537, 0.7397], ["O", 0.7402, 0.7873, 0.3381], ["Y", 0.1958, 0.588, 0.4215], ["O", 0.999, 0.6264, 0.6857], ["O", 0.0721, 0.4031, 0.6656], ["O", 0.0618, 0.1777, 0.6122], ["Y", 0.4641, 0.2313, 0.689], ["O", 0.1232, 0.0644, 0.4898], ["Y", 0.6822, 0.1944, 0.2879], ["O", 0.5524, 0.6404, 0.2447], ["Y", 0.9956, 0.1975, 0.8336], ["O", 0.3547, 0.2922, 0.7614], ["O", 0.3096, 0.3232, 0.54], ["O", 0.5354, 0.1638, 0.4868], ["Y", 0.2573, 0.2877, 0.4531], ["O", 0.6543, 0.4439, 0.6665], ["O", 0.6304, 0.8273, 0.4501], ["Y", 0.0417, 0.8079, 0.8407], ["O", 0.9093, 0.9516, 0.2359], ["Y", 0.5399, 0.0666, 0.5809], ["Y", 0.8471, 0.4406, 0.8383], ["O", 0.3716, 0.9209, 0.3982], ["Y", 0.8598, 0.0815, 0.5728], ["O", 0.1517, 0.379, 0.787], ["O", 0.5122, 0.1314, 0.776], ["O", 0.6953, 0.713, 0.7077], ["O", 0.695, 0.1771, 0.381], ["Y", 0.9832, 0.5374, 0.2733], ["Y", 0.2028, 0.1032, 0.583], ["O", 0.1034, 0.6568, 0.3498], ["Y", 0.1456, 0.8532, 0.6786], ["O", 0.3394, 0.8824, 0.6267], ["Y", 0.2211, 0.9563, 0.4443], ["O", 0.895, 0.6727, 0.2808], ["Y", 0.565, 0.9916, 0.4414], ["O", 0.7653, 0.4012, 0.2467], ["Y", 0.8594, 0.6877, 0.5461], ["Y", 0.5726, 0.2962, 0.4064], ["Y", 0.3827, 0.5007, 0.797], ["O", 0.6416, 0.9337, 0.6073], ["Y", 0.2198, 0.4254, 0.593], ["O", 0.9368, 0.3221, 0.3012], ["H", 0.211, 0.9702, 0.2424], ["H", 0.914, 0.9158, 0.1999], ["H", 0.2466, 0.6664, 0.2079], ["H", 0.7451, 0.0872, 0.1909], ["H", 0.6286, 0.2678, 0.9187], ["H", 0.3018, 0.6577, 0.874], ["H", 0.8816, 0.9298, 0.8903], ["H", 0.5519, 0.7379, 0.8491]]}, "structure_after_r2scan": {"lattice_angstrom": [[11.0, 0.0, 0.0], [-5.5, 9.526, 0.0], [0.0, 0.0, 24.027]], "sites_fractional": [["Mo", 0.1293, 0.6114, 0.0573], ["S", 0.797, 0.2809, 0.9921], ["S", 0.7967, 0.2796, 0.122], ["Mo", 0.2965, 0.945, 0.0564], ["S", 0.9634, 0.6113, 0.9925], ["S", 0.9644, 0.6118, 0.1236], ["Mo", 0.1304, 0.1118, 0.0563], ["S", 0.797, 0.7781, 0.9922], ["S", 0.7957, 0.7784, 0.1219], ["Mo", 0.2965, 0.4437, 0.0557], ["S", 0.9635, 0.113, 0.9913], ["S", 0.965, 0.114, 0.121], ["Mo", 0.4622, 0.7768, 0.0555], ["S", 0.1293, 0.4454, 0.9911], ["S", 0.1302, 0.4439, 0.1217], ["Mo", 0.462, 0.278, 0.0573], ["S", 0.1284, 0.9428, 0.9914], ["S", 0.1307, 0.9455, 0.1219], ["Mo", 0.6283, 0.6125, 0.0578], ["S", 0.2968, 0.2769, 0.9909], ["S", 0.2958, 0.2781, 0.1218], ["Mo", 0.7969, 0.9456, 0.0566], ["S", 0.4632, 0.6107, 0.9905], ["S", 0.4596, 0.6102, 0.1213], ["Mo", 0.6299, 0.1128, 0.0565], ["S", 0.2949, 0.7777, 0.9911], ["S", 0.2978, 0.7792, 0.1209], ["Mo", 0.798, 0.4469, 0.0582], ["S", 0.4625, 0.1121, 0.9918], ["S", 0.463, 0.1114, 0.122], ["Mo", 0.9631, 0.7768, 0.0573], ["S", 0.6303, 0.4465, 0.9946], ["S", 0.6288, 0.4458, 0.1233], ["Mo", 0.9628, 0.2792, 0.0564], ["S", 0.6303, 0.9458, 0.991], ["S", 0.6274, 0.9421, 0.1202], ["O", 0.1255, 0.7383, 0.4738], ["O", 0.7319, 0.5153, 0.3691], ["Y", 0.4715, 0.8201, 0.6775], ["O", 0.3458, 0.3673, 0.6531], ["O", 0.7816, 0.1046, 0.2269], ["O", 0.2872, 0.8052, 0.7324], ["Y", 0.5535, 0.3866, 0.5357], ["O", 0.9377, 0.9781, 0.8585], ["O", 0.8018, 0.2507, 0.5772], ["Y", 0.5899, 0.7798, 0.5427], ["O", 0.3756, 0.6766, 0.3557], ["O", 0.8345, 0.2406, 0.8431], ["Y", 0.4022, 0.9067, 0.8036], ["O", 0.9517, 0.8223, 0.7673], ["O", 0.2202, 0.084, 0.6787], ["Y", 0.4194, 0.2207, 0.8339], ["O", 0.2248, 0.3094, 0.2599], ["O", 0.9658, 0.0855, 0.3405], ["O", 0.8631, 0.4065, 0.747], ["O", 0.5031, 0.4355, 0.4525], ["Y", 0.6481, 0.5565, 0.8836], ["Y", 0.1556, 0.246, 0.7043], ["O", 0.1727, 0.3857, 0.3993], ["O", 0.5363, 0.9512, 0.2823], ["Y", 0.6123, 0.6378, 0.4039], ["O", 0.9658, 0.452, 0.4247], ["Y", 0.8146, 0.6088, 0.7302], ["O", 0.9745, 0.5657, 0.5784], ["O", 0.8078, 0.7202, 0.459], ["Y", 0.87, 0.41, 0.6492], ["Y", 0.9264, 0.6336, 0.4166], ["O", 0.5339, 0.2609, 0.309], ["Y", 0.3284, 0.2228, 0.3139], ["O", 0.5991, 0.9313, 0.7588], ["Y", 0.8978, 0.9474, 0.453], ["Y", 0.6708, 0.5223, 0.2821], ["O", 0.1743, 0.5223, 0.5172], ["Y", 0.7215, 0.1667, 0.7514], ["Y", 0.001, 0.1871, 0.261], ["Y", 0.3268, 0.8341, 0.3184], ["Y", 0.9361, 0.2553, 0.3904], ["O", 0.3334, 0.1773, 0.3999], ["O", 0.4489, 0.8824, 0.5185], ["O", 0.6426, 0.1827, 0.6709], ["Y", 0.2167, 0.7385, 0.5556], ["O", 0.7751, 0.4842, 0.498], ["Y", 0.5374, 0.5679, 0.6558], ["O", 0.4662, 0.4583, 0.3343], ["O", 0.6213, 0.7205, 0.8383], ["O", 0.1053, 0.8673, 0.5834], ["Y", 0.9186, 0.4074, 0.5135], ["O", 0.2747, 0.986, 0.8474], ["Y", 0.7805, 0.8798, 0.7718], ["O", 0.9198, 0.1126, 0.7533], ["O", 0.8805, 0.1453, 0.4763], ["O", 0.4237, 0.4102, 0.8727], ["O", 0.8383, 0.8934, 0.5421], ["Y", 0.9697, 0.8751, 0.3145], ["O", 0.6933, 0.503, 0.8048], ["O", 0.2136, 0.9815, 0.2841], ["Y", 0.3506, 0.5323, 0.2885], ["O", 0.6401, 0.6058, 0.5708], ["O", 0.4146, 0.6546, 0.6048], ["O", 0.3618, 0.6955, 0.8416], ["O", 0.4452, 0.1994, 0.5951], ["Y", 0.668, 0.8591, 0.2684], ["O", 0.6313, 0.3215, 0.8858], ["O", 0.2185, 0.6408, 0.2474], ["O", 0.8735, 0.6461, 0.8942], ["O", 0.3919, 0.6139, 0.7202], ["O", 0.0336, 0.8787, 0.3986], ["O", 0.0604, 0.6336, 0.8179], ["Y", 0.1311, 0.5649, 0.7406], ["O", 0.7392, 0.7775, 0.3346], ["Y", 0.1993, 0.593, 0.4213], ["O", 0.0057, 0.6406, 0.6875], ["O", 0.0821, 0.4171, 0.6665], ["O", 0.0714, 0.1902, 0.6124], ["Y", 0.4699, 0.2401, 0.6886], ["O", 0.1325, 0.0764, 0.4893], ["Y", 0.6851, 0.1976, 0.2875], ["O", 0.5494, 0.6454, 0.2421], ["Y", 0.9998, 0.2069, 0.8321], ["O", 0.3579, 0.3002, 0.7625], ["O", 0.3207, 0.3358, 0.54], ["O", 0.5512, 0.177, 0.4868], ["Y", 0.267, 0.2981, 0.4531], ["O", 0.6612, 0.4542, 0.6687], ["O", 0.638, 0.8351, 0.4499], ["Y", 0.0454, 0.8177, 0.8439], ["O", 0.9084, 0.9502, 0.2356], ["Y", 0.5505, 0.0781, 0.5808], ["Y", 0.8545, 0.4512, 0.8381], ["O", 0.3787, 0.9314, 0.3975], ["Y", 0.8683, 0.0916, 0.5733], ["O", 0.1564, 0.3885, 0.7872], ["O", 0.5139, 0.1391, 0.7761], ["O", 0.7027, 0.7276, 0.7069], ["O", 0.6999, 0.1808, 0.3801], ["Y", 0.9839, 0.5425, 0.276], ["Y", 0.2129, 0.1162, 0.5822], ["O", 0.1026, 0.6661, 0.3504], ["Y", 0.1618, 0.8641, 0.6746], ["O", 0.3516, 0.8923, 0.6265], ["Y", 0.226, 0.964, 0.4439], ["O", 0.9002, 0.6835, 0.2695], ["Y", 0.5714, 0.9987, 0.4418], ["O", 0.7674, 0.4046, 0.2457], ["Y", 0.87, 0.6984, 0.5476], ["Y", 0.582, 0.3026, 0.4055], ["Y", 0.3864, 0.5086, 0.7975], ["O", 0.6506, 0.9446, 0.607], ["Y", 0.2285, 0.4356, 0.593], ["O", 0.9395, 0.3244, 0.3009], ["H", 0.2108, 0.9744, 0.244], ["H", 0.9147, 0.8927, 0.2069], ["H", 0.2483, 0.668, 0.2094], ["H", 0.7348, 0.0718, 0.1918], ["H", 0.6451, 0.2575, 0.9086], ["H", 0.2805, 0.6586, 0.8656], ["H", 0.8854, 0.9466, 0.8928], ["H", 0.5531, 0.7461, 0.8512]]}, "definitions": "The barrier for holes is the channel's valence edge less the insulator's, and that for electrons is the insulator's conduction edge less the channel's. By our own rule, the glass's valence edge passes over one filled level for every 20 anions, which in oxides usually puts it 0.2 to 0.7 eV under the highest, and with nitrogen can put it further. Its conduction edge passes over up to as many empty levels that are spread over fewer than ten atoms.", "notes_on_the_results": {"caveats": ["Half or more of this design's stacks partly crystallised, so its mean barriers aren't those of a wholly amorphous insulator."]}, "run_times": ["r²SCAN and HSE06 on the channel in our DFT code, 2 runs (3 to 12 atoms): 8 to 30 s each on 16 vCPUs (AMD EPYC, Intel Xeon).", "melt, quench and vibrations of the glass with PET-MAD, 6 runs (100 atoms): 794 to 1,457 s each on 4 vCPUs (AMD EPYC, Intel Xeon).", "r²SCAN relaxation of the glass in our DFT code, 6 runs (100 atoms): 71 to 793 s each on 16 vCPUs (AMD EPYC, Intel Xeon).", "levels of the glass in our DFT code, once with HSE06 and twice with dielectric-dependent PBE0, 6 runs (100 atoms): 268 to 374 s each on 16 vCPUs (AMD EPYC, Intel Xeon).", "melt and quench of the film with PET-MAD, 16 runs (122 atoms): 1,244 to 1,571 s each on 4 vCPUs (AMD EPYC).", "relaxation of the sheet on the film with PET-MAD and D3, 16 runs (158 atoms): 456 to 550 s each on 4 vCPUs (AMD EPYC).", "r²SCAN+rVV10 relaxation of the stack in our DFT code, 16 runs (158 atoms): 63 to 151 s each on 16 vCPUs (AMD EPYC)."]}